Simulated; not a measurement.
{"property": "energy of a planar fault", "host": "Cu3Au", "host_structure": "L1₂", "fault": "superlattice intrinsic stacking fault on (1 1 1), with a shift of 1/3[-1 -1 2]", "condition": "+3% of normal strain", "series": ["The superlattice intrinsic stacking fault on (1 1 1), with a shift of 1/3[-1 -1 2] in L1₂ Cu3Au, by normal strain"], "definition": "The energy is the excess over the perfect crystal, for each unit of the fault's area. The strain lies along the normal, with the plane's lattice held, and the crystal free to shear. Every functional's energy is at r²SCAN's constant normal stress, and counts the work done against that, which is most of the strain's effect, so their agreement on it says little.", "method": "r²SCAN, with plane waves and PAW, in a periodic cell of 44 atoms with no vacuum, and one fault in its 24 Å. Its structure was searched for in the unstrained neutral crystal. The learned potential PET-MAD relaxed 4 shaken starts, and 4 in cells doubled in the plane. r²SCAN relaxed the ideal structure, the potential's lowest and a shake of the best, with the atoms and the cell's third vector free. No atom was added or removed. The best was then shaken and relaxed again with the normal strain, so a quite different form that this favours would be missed. The plane waves faded out smoothly about a cutoff of 450 eV, with Gaussian smearing of 0.2 eV, and energies are taken to zero width. It was relaxed on 8×8×2 k-points, and its energy is on 15×15×4. The DFT code's search for lower electronic states ran on each final structure, on the coarser mesh, and included magnetic ones. PBEsol, RPBE and LDA repeated it as single points on r²SCAN's structures, at 360, 360 and 360 eV. The structures were scaled by 0.994 for PBEsol, 1.024 for RPBE and 0.983 for LDA, which brings the pure host to that functional's own volume. There is no spin–orbit coupling, and no vibration or temperature. Neighbours are listed out to 3.22 Å, or to 1.22 times the nearest one's distance if that is more.", "known_errors": "This method missed its check against measurements. On 15 faults in eight ordered metals the median error was 41% (57 mJ/m²), 13 were too high, seven of them twofold or more, and only 52 of 75 pairs were in the right order. Cells half as long again moved 14 faults' energies by 1.2 mJ/m² (0.5%) on average, and at most by 9 (2.5%). A search with about three times the starts changed none of 19 boundaries drawn at random. A metal's expansion is an estimate, corrected by the finer mesh's stress and a guessed stiffness, and can differ by 0.05 Å from its relaxed structure's. The effect of strain or of carriers hasn't been checked against measurements.", "fault_energy_mJ_per_m2": {"r2SCAN": 38.4, "PBEsol": 47.4, "RPBE": 26.9, "LDA": 54.2}, "agreement": "The methods agree on the sign. They span 27.3, or 65% of their mean size.", "at_the_fault_r2SCAN": {"energy_for_each_cell_of_the_plane_meV": 57.8, "area_of_that_cell_ang2": 24.15, "on_the_coarser_mesh_mJ_per_m2": 60.1, "expansion_along_the_normal_ang": 0.03, "nearest_inequivalent_atoms": [{"element": "Cu", "height_ang": -3.33, "neighbours_ang": "2 Cu at 2.631, 2 Au at 2.640, 2 Cu at 2.650, 4 Cu at 2.690, 2 Au at 2.696", "bader_charge_e": 0.19}, {"element": "Au", "height_ang": -3.33, "neighbours_ang": "6 Cu at 2.640, 3 Cu at 2.695, 3 Cu at 2.720", "bader_charge_e": -0.57}, {"element": "Au", "height_ang": -1.12, "neighbours_ang": "6 Cu at 2.641, 3 Cu at 2.695, 3 Cu at 2.724", "bader_charge_e": -0.57}, {"element": "Cu", "height_ang": -1.11, "neighbours_ang": "2 Cu at 2.574, 2 Au at 2.641, 2 Cu at 2.673, 2 Cu at 2.688, 2 Cu at 2.706, 2 Au at 2.722", "bader_charge_e": 0.19}]}, "perfect_crystal_r2SCAN": {"space_group": "Pm-3m (221)", "unstrained_cell_to_which_the_indices_refer": {"a_ang": 3.734, "b_ang": 3.734, "c_ang": 3.734, "alpha": 90.0, "beta": 90.0, "gamma": 90.0}, "bulk_modulus_at_fixed_shape_and_sites_GPa": 161, "stress_xx_yy_zz_GPa_tension_positive": [3.0, 3.0, 6.8], "atoms": [{"element": "Cu", "neighbours_ang": "2 Au at 2.640, 4 Cu at 2.640, 2 Au at 2.693, 4 Cu at 2.693", "bader_charge_e": 0.19}, {"element": "Au", "neighbours_ang": "6 Cu at 2.640, 6 Cu at 2.693", "bader_charge_e": -0.58}]}, "structure_r2SCAN": {"space_group": "P-3m1 (164)", "cell_ang": [[5.281, 0.0, 0.0], [2.64, 4.573, 0.0], [0.0, 0.0, 24.453]], "atoms_ang": ["Cu 3.957 3.816 1.105", "Cu 5.278 1.528 1.105", "Cu 6.599 3.816 1.105", "Au 2.638 1.529 1.102", "Cu 3.955 0.768 3.327", "Cu 2.638 3.050 3.327", "Cu 1.321 0.768 3.327", "Au 5.278 3.053 3.324", "Cu 1.315 2.293 5.552", "Cu 2.638 0.001 5.552", "Cu 3.961 2.293 5.552", "Au -0.002 0.005 5.541", "Cu 3.953 3.818 7.770", "Cu 5.278 1.523 7.770", "Cu 6.603 3.818 7.770", "Au 2.638 1.529 7.772", "Cu 3.991 0.748 9.998", "Cu 2.638 3.092 9.998", "Cu 1.285 0.748 9.998", "Au 5.278 3.053 9.988", "Cu 3.925 3.835 12.220", "Cu 5.278 1.491 12.220", "Cu 6.632 3.835 12.220", "Au 2.638 1.529 12.229", "Cu 3.963 0.764 14.448", "Cu 2.638 3.059 14.448", "Cu 1.313 0.764 14.448", "Au 5.278 3.053 14.445", "Cu 1.321 2.289 16.665", "Cu 2.638 0.008 16.665", "Cu 3.955 2.289 16.665", "Au -0.002 0.005 16.677", "Cu 3.961 3.814 18.890", "Cu 5.278 1.532 18.890", "Cu 6.596 3.814 18.890", "Au 2.638 1.529 18.893", "Cu 3.959 0.766 21.112", "Cu 2.638 3.055 21.112", "Cu 1.317 0.766 21.112", "Au 5.278 3.053 21.115", "Cu 1.318 2.291 23.335", "Cu 2.638 0.005 23.335", "Cu 3.958 2.291 23.335", "Au -0.002 0.005 23.335"]}, "run_times": ["r²SCAN relaxation of the perfect crystal, in the DFT code (4 atoms): 24 s on 8 vCPUs (AMD EPYC).", "a search of a boundary's structures on the learned potential PET-MAD (44 atoms): 53 s on 16 vCPUs (AMD EPYC).", "r²SCAN relaxation of a fault, with single points of it and of the perfect crystal, in the DFT code (44 atoms): 1,644 s on 16 vCPUs (Intel Xeon).", "r²SCAN relaxation of a fault under its strain or carriers, with single points of it and of the perfect crystal, in the DFT code (44 atoms): 773 s on 16 vCPUs (AMD EPYC).", "PBEsol search for the perfect crystal's volume, in the DFT code (4 atoms): 5 s on 8 vCPUs (AMD EPYC).", "PBEsol single points on r²SCAN's structures, in the DFT code (44 atoms): 246 s on 16 vCPUs (AMD EPYC).", "RPBE search for the perfect crystal's volume, in the DFT code (4 atoms): 9 s on 8 vCPUs (AMD EPYC).", "RPBE single points on r²SCAN's structures, in the DFT code (44 atoms): 385 s on 16 vCPUs (AMD EPYC).", "LDA search for the perfect crystal's volume, in the DFT code (4 atoms): 6 s on 8 vCPUs (AMD EPYC).", "LDA single points on r²SCAN's structures, in the DFT code (44 atoms): 565 s on 16 vCPUs (Intel Xeon)."]}